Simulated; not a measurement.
{"material": "GaN with Mg on 4.17% of the cation sites and Nb on 2.08% of the cation sites, stress-free", "wanted": "its permittivity, stiffness and piezoelectric constants", "series": ["GaN with 2 X on cation sites and 1 Nb on cation sites, in a cell of 48 formula units, stress-free: the element X changes", "GaN with 2 Mg on cation sites and 1 X on cation sites, in a cell of 48 formula units, stress-free: the element X changes", "GaN with 2n Mg on cation sites and n Nb on cation sites, in a cell of 48 formula units, stress-free: the number n changes"], "method": "Plane-wave PAW DFT in our DFT code, at 0 K, in a neutral periodic cell of 48 formula units, Ga45Mg2NbN48, with a smooth cutoff centred at 570 eV (510 in HSE06). Structures were searched with the learned potential PET-MAD, and relaxed on the forces of r²SCAN+rVV10. The cations are in one fixed quasi-random arrangement. The cell's a and c are relaxed, and it keeps its hexagonal shape. Values in r²SCAN, PBEsol, LDA and HSE06 are each relaxed again in that functional, on its own lattice. Gaps are between the last filled and the first empty level on four k-points that include Γ, after a search for lower electronic states. Optical permittivities and Born charges are by perturbation theory, on k-points that our DFT code refines. The ions' harmonic response, the stiffness and the Berry phases are by finite differences on a shifted 2×2×2 k-mesh, and in HSE06 on those four points.", "definitions": "Permittivities are relative and at fixed strain, stiffnesses are at fixed field, and piezoelectric constants are the proper ones. All are those of one domain, with no part from moving walls, hopping defects or a change of phase. Axis 3 is c, from a cation to the anion that it bonds along c, and the tensors are averaged about it. d33f = e33/C33 and e31f = e31 − e33·C13/C33 are a clamped film's, kt² = e33²/(e33² + ε₀·ε33·C33), and the sound speed is the longitudinal one at open circuit. The effective polar frequency is that at which one vibration with all the Born charges' strength would give the ions' part of the permittivity. The shifts are means along axis 3, for a field or a strain along it, and linearity is tested only there. Coordinations are Hoppe's effective ones.", "known_errors": ["Mean errors of r²SCAN+rVV10 against measurements at room temperature, with marks that were set beforehand: undoped wurtzites' stiffness, 5% on 15 values (mark 10%); undoped wurtzites' piezoelectric constants, 17% on 6 values (mark 20%); undoped wurtzites' static permittivity, 8% on 5 values (mark 15%); d33 in wurtzite alloys other than AlScN, 57% on 4 values (mark 30%), which misses; their gain in d33, 37% on 6 changes with doping (mark 50%); wurtzites' optical permittivity, 12% on 11 values (mark 10%) and 37% on 5 changes with doping (mark 50%), which misses.", "For GaN alone, the sizes were off by these amounts: static permittivity +0 to +1% (2 values); stiffness −2 to +5% (5 values); optical permittivity +1% (1 value).", "Most alloys' measured values are films' or resonators', and laboratories differ by up to about half, so that error may not all be the method's. Strained films, GaN's piezoelectric constants and hosts other than AlN, GaN and ZnO weren't checked against measurements.", "Against denser k-meshes, in three alloys, the semilocal permittivities, stiffnesses and e33 moved by 0.2% at most, and the shears' e by under 2%.", "In 8 polar cells VASP, along our DFT code's patterns of shifts, differed on average by 12.6% in the ions' part of ε33, 1.2% in e33 and 0.3% in C33.", "In 12 nitride alloys, the standard deviation between two or three quasi-random arrangements was 0 to 8% in e33, 1 to 12% in d33f and 0 to 5% in ε33."], "phases": {"wurtzite": {"static_permittivity_33": {"r²SCAN+rVV10": 11.03, "r²SCAN": 11.13, "PBEsol": 11.74, "LDA": 11.26, "HSE06": 10.78}, "static_permittivity_11": {"r²SCAN+rVV10": 9.82, "r²SCAN": 9.89, "PBEsol": 10.43, "LDA": 10.03, "HSE06": 9.55}, "optical_permittivity_33": {"r²SCAN+rVV10": 5.65, "r²SCAN": 5.64, "PBEsol": 6.16, "LDA": 5.97, "HSE06": 5.3}, "optical_permittivity_11": {"r²SCAN+rVV10": 5.46, "r²SCAN": 5.46, "PBEsol": 5.95, "LDA": 5.76, "HSE06": 5.14}, "e33_C_per_m2": {"r²SCAN+rVV10": 0.86, "r²SCAN": 0.79, "PBEsol": 0.82, "LDA": 0.9, "HSE06": 0.83}, "e31_C_per_m2": {"r²SCAN+rVV10": -0.44, "r²SCAN": -0.4, "PBEsol": -0.43, "LDA": -0.47, "HSE06": -0.41}, "e15_C_per_m2": {"r²SCAN+rVV10": -0.3, "r²SCAN": -0.27, "PBEsol": -0.28, "LDA": -0.31, "HSE06": -0.28}, "d33_pm_per_V": {"r²SCAN+rVV10": 3.1, "r²SCAN": 2.9, "PBEsol": 3.2, "LDA": 3.2, "HSE06": 3.0}, "d31_pm_per_V": {"r²SCAN+rVV10": -1.6, "r²SCAN": -1.4, "PBEsol": -1.6, "LDA": -1.6, "HSE06": -1.5}, "d15_pm_per_V": {"r²SCAN+rVV10": -3.3, "r²SCAN": -2.9, "PBEsol": -3.3, "LDA": -3.5, "HSE06": -3.0}, "d33f_pm_per_V": {"r²SCAN+rVV10": 2.29, "r²SCAN": 2.13, "PBEsol": 2.32, "LDA": 2.36, "HSE06": 2.22}, "e31f_C_per_m2": {"r²SCAN+rVV10": -0.67, "r²SCAN": -0.61, "PBEsol": -0.65, "LDA": -0.71, "HSE06": -0.63}, "thickness_coupling_kt2_percent": {"r²SCAN+rVV10": 2.0, "r²SCAN": 1.7, "PBEsol": 1.8, "LDA": 2.1, "HSE06": 1.9}, "C33_GPa": {"r²SCAN+rVV10": 377, "r²SCAN": 372, "PBEsol": 355, "LDA": 380, "HSE06": 375}, "C11_GPa": {"r²SCAN+rVV10": 349, "r²SCAN": 346, "PBEsol": 328, "LDA": 350, "HSE06": 351}, "C12_GPa": {"r²SCAN+rVV10": 135, "r²SCAN": 130, "PBEsol": 126, "LDA": 137, "HSE06": 132}, "C13_GPa": {"r²SCAN+rVV10": 100, "r²SCAN": 96, "PBEsol": 95, "LDA": 103, "HSE06": 98}, "C44_GPa": {"r²SCAN+rVV10": 92, "r²SCAN": 93, "PBEsol": 87, "LDA": 91, "HSE06": 96}, "sound_speed_along_c_km_per_s": {"r²SCAN+rVV10": 8.01, "r²SCAN": 7.98, "PBEsol": 7.8, "LDA": 7.96, "HSE06": 8.01}, "gap_eV": {"r²SCAN+rVV10": 2.33, "r²SCAN": 2.32, "PBEsol": 1.85, "LDA": 2.07, "HSE06": 3.18}, "lattice_constants_A": {"r²SCAN+rVV10": [3.191, 5.183], "r²SCAN": [3.198, 5.194], "PBEsol": [3.196, 5.194], "LDA": [3.166, 5.148], "HSE06": [3.198, 5.186]}, "what_explains_them_in_r²SCAN+rVV10": {"c_over_a": 1.624, "mean_u": 0.3774, "least_and_most_buckling_of_a_column_A": [0.59, 0.66], "volume_per_cation_site_A3": 22.85, "density_g_per_cm3": 5.984, "by_element": {"Ga": {"coordination": 4.0, "bond_A": 1.945, "bader_charge_e": 1.66, "born_charge_11_33_e": [2.65, 2.78], "shift_against_N_pm_per_MV_per_cm": 0.24, "shift_against_N_pm_per_percent_of_strain": 0.85}, "Mg": {"coordination": 4.0, "bond_A": 2.039, "bader_charge_e": 1.7, "born_charge_11_33_e": [1.86, 1.99], "shift_against_N_pm_per_MV_per_cm": 0.23, "shift_against_N_pm_per_percent_of_strain": 1.29}, "Nb": {"coordination": 4.0, "bond_A": 1.95, "bader_charge_e": 2.38, "born_charge_11_33_e": [3.85, 4.51], "shift_against_N_pm_per_MV_per_cm": 0.24, "shift_against_N_pm_per_percent_of_strain": 1.69}, "N": {"coordination": 4.0, "bond_A": 1.949, "bader_charge_e": -1.68, "born_charge_11_33_e": [-2.64, -2.78]}}, "effective_polar_frequency_11_33_per_cm": [549, 520], "ions'_part_of_the_permittivity_33": {"linear": 5.38, "between fields of ±1 MV/cm": 5.38}, "with_the_ions_clamped": {"e33_C_per_m2": -0.86, "C33_GPa": 450}, "ions'_part_of_e33_C_per_m2": {"linear": 1.72, "between strains of ±0.5%": 1.72}}}}, "changes": {"from": "GaN, stress-free", "the wurtzite phase's static permittivity along c": {"r²SCAN+rVV10": 0.49, "r²SCAN": 0.5, "PBEsol": 0.55, "LDA": 0.56, "HSE06": 0.5, "methods_agree_on_the_sign": "yes"}, "the wurtzite phase's e33, in C/m²": {"r²SCAN+rVV10": 0.07, "r²SCAN": 0.06, "PBEsol": 0.07, "LDA": 0.09, "HSE06": 0.06, "methods_agree_on_the_sign": "yes"}, "the wurtzite phase's d33 with its plane clamped, in pm/V": {"r²SCAN+rVV10": 0.33, "r²SCAN": 0.31, "PBEsol": 0.36, "LDA": 0.38, "HSE06": 0.3, "methods_agree_on_the_sign": "yes"}, "the wurtzite phase's thickness coupling kt², in %": {"r²SCAN+rVV10": 0.4, "r²SCAN": 0.3, "PBEsol": 0.3, "LDA": 0.4, "HSE06": 0.3, "methods_agree_on_the_sign": "yes"}, "the wurtzite phase's C33, in GPa": {"r²SCAN+rVV10": -27, "r²SCAN": -27, "PBEsol": -27, "LDA": -29, "HSE06": -26, "methods_agree_on_the_sign": "yes"}}, "r²SCAN+rVV10_structure_of_the_wurtzite_phase": {"cell_A": [[9.572, 0.0, 0.0], [0.0, 11.053, 0.0], [0.0, 0.0, 10.365]], "fractional_positions": {"Ga": "0.0007 0.0011 0.9994; 0.1670 0.2503 0.9988; 0.0014 0.1670 0.2506; 0.1663 0.4153 0.2508; 0.0024 0.0001 0.5004; 0.1684 0.2508 0.5000; 0.0008 0.1675 0.7492; 0.1679 0.4170 0.7491; 0.0005 0.4992 0.9991; 0.1666 0.7504 0.9990; 0.0056 0.6644 0.2525; 0.1657 0.9168 0.2521; 0.9999 0.4986 0.5022; 0.1654 0.7517 0.5011; 0.0010 0.6655 0.7490; 0.1674 0.9177 0.7508; 0.3326 0.0009 0.9990; 0.4999 0.2505 0.9996; 0.3321 0.1678 0.2513; 0.4946 0.4120 0.2525; 0.4981 0.2481 0.5015; 0.3346 0.1646 0.7492; 0.3342 0.4989 0.9999; 0.4976 0.7508 0.9930; 0.3274 0.6647 0.2523; 0.4991 0.9226 0.2529; 0.3315 0.5001 0.5022; 0.4952 0.7537 0.5028; 0.3310 0.6655 0.7483; 0.4983 0.9184 0.7499; 0.6667 0.0008 0.9993; 0.8332 0.2488 0.9986; 0.6666 0.1670 0.2510; 0.8387 0.4120 0.2520; 0.6660 0.9996 0.5011; 0.8335 0.2478 0.5011; 0.6648 0.1661 0.7486; 0.8335 0.4167 0.7491; 0.6655 0.4968 0.9935; 0.8358 0.7515 0.9934; 0.8350 0.9236 0.2527; 0.6679 0.4946 0.5044; 0.8386 0.7535 0.5030; 0.6677 0.6663 0.7485; 0.8343 0.9185 0.7495", "Mg": "0.3324 0.0014 0.4998; 0.4988 0.4156 0.7483", "Nb": "0.6670 0.6670 0.2474", "N": "0.0002 0.0009 0.1875; 0.1657 0.2505 0.1869; 0.0003 0.1669 0.4385; 0.1648 0.4181 0.4378; 0.0002 0.0009 0.6890; 0.1669 0.2502 0.6888; 0.0001 0.1669 0.9380; 0.1666 0.4172 0.9388; 0.9995 0.5002 0.1882; 0.1662 0.7497 0.1875; 0.9986 0.6649 0.4392; 0.1592 0.9125 0.4359; 0.9998 0.4994 0.6895; 0.1649 0.7512 0.6893; 0.0002 0.6661 0.9386; 0.1656 0.9162 0.9405; 0.3325 0.9998 0.1885; 0.5008 0.2488 0.1886; 0.3325 0.1748 0.4347; 0.5008 0.4182 0.4394; 0.3322 0.9983 0.6966; 0.5000 0.2421 0.6861; 0.3333 0.1672 0.9398; 0.4996 0.4166 0.9465; 0.3326 0.5002 0.1900; 0.4984 0.7495 0.1876; 0.3330 0.6674 0.4385; 0.5077 0.9128 0.4360; 0.3258 0.5040 0.6861; 0.5004 0.7497 0.6897; 0.3325 0.6665 0.9386; 0.5007 0.9167 0.9403; 0.6673 0.0000 0.1878; 0.8335 0.2491 0.1877; 0.6673 0.1661 0.4381; 0.8338 0.4151 0.4382; 0.6677 0.9983 0.6893; 0.8332 0.2497 0.6890; 0.6668 0.1663 0.9384; 0.8339 0.4162 0.9391; 0.6679 0.4993 0.1904; 0.8353 0.7513 0.1885; 0.6681 0.6661 0.4346; 0.8337 0.9173 0.4391; 0.6743 0.5042 0.6872; 0.8343 0.7514 0.6895; 0.6673 0.6668 0.9414; 0.8338 0.9173 0.9388"}}, "run_times": ["one phase's search with PET-MAD, and its r²SCAN+rVV10 relaxations in our DFT code, 2 runs (96 atoms): 149 to 168 s each on 8 vCPUs (AMD EPYC).", "r²SCAN+rVV10 relaxations and responses to fields and strains, for 1 phase, in our DFT code (96 atoms): 118 s on one H200.", "the phases relaxed again in r²SCAN, in our DFT code, with steps from PET-MAD (96 atoms): 78 s on 8 vCPUs (Intel Xeon).", "r²SCAN relaxations and responses to fields and strains, for 1 phase, in our DFT code (96 atoms): 70 s on one H200.", "the phases relaxed again in PBEsol, in our DFT code, with steps from PET-MAD (96 atoms): 65 s on 8 vCPUs (AMD EPYC).", "PBEsol relaxations and responses to fields and strains, for 1 phase, in our DFT code (96 atoms): 71 s on one H200.", "the phases relaxed again in LDA, in our DFT code, with steps from PET-MAD (96 atoms): 61 s on 8 vCPUs (AMD EPYC).", "LDA relaxations and responses to fields and strains, for 1 phase, in our DFT code (96 atoms): 60 s on one H200.", "HSE06 relaxations and responses to fields and strains, for 1 phase, in our DFT code (96 atoms): 183 s on one H200."]}